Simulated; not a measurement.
{"formula": "Y2MgCu2", "space_group": "C2/c", "property": "electric field gradients and quadrupole couplings", "method": {"name": "r²SCAN", "program": "dft", "known_error": "In our tests on 74 crystals, 83 quadrupole couplings of various elements lay typically 10% from the measured ones, and within 25% four times in five, though small ones can be far off."}, "notes": ["The gradients are for atoms at rest. Vzz is the tensor's principal value of largest size. A coupling is the size of eQVzz/h, for the isotope's tabulated quadrupole moment Q (Stone, IAEA, INDC(NDS)-0833, 2021)."], "caution": "Some of these results are doubtful; see the notes after them.", "values": {"sites": {"Y": {"Vzz_1e21_V_per_m2": 3.09, "asymmetry": 0.9}, "Mg": {"Vzz_1e21_V_per_m2": -0.8, "asymmetry": 0.63, "isotope": "25Mg", "quadrupole_coupling_size_MHz": 3.86, "highest_NQR_line_MHz": 1.09}, "Cu": {"Vzz_1e21_V_per_m2": 3.42, "asymmetry": 0.44, "Vzz_axis": "at 88° to its shortest bond (to Cu)", "isotope": "63Cu", "quadrupole_coupling_size_MHz": 18.2, "highest_NQR_line_MHz": 9.38}}}, "structure": {"cell": {"a": 10.031, "b": 5.476, "c": 8.109, "beta": 105.43}, "sites": [["Y", "8f", 0.1463, 0.1674, 0.1462], ["Mg", "4e", 0, 0.6584, 0.25], ["Cu", "8f", 0.1424, 0.3429, 0.4996]], "relaxed_in": "r²SCAN", "starting_structure": "a calculated one from the Alexandria database"}, "ground_state": {"method": "r²SCAN", "program": "dft", "energy_above_hull_meV_per_atom": 50, "magnetic_order": "none"}, "notes_on_the_results": {"notes": ["By Löwdin's projections, Cu's d orbitals hold 9.73 electrons, and dxy + dx²−y² − (dxz + dyz)/2 − dz² is +0.02, with z along the axis of Vzz. These counts move charge from anions to cations, so they compare only between sites with like neighbours, and to about 0.03 electron. A positive imbalance makes Vzz more positive, but uneven p orbitals, which aren't counted, often outweigh it.", "At Y and Mg, a coarser mesh of k-points may change the gradient by up to a quarter, or by 0.04 × 10²¹ V/m² where it is small.", "Where the asymmetry is near 1, Vzz's sign and axis say little.", "The remaining notes are on the crystal's structure and ground state.", "The crystal lies 50 meV per atom above another structure of this formula, a measured one (COD 7222594) in space group P4/mbm."]}, "run_times": {"this_property": ["r²SCAN single point with electric field gradients, 2 runs (10 atoms): 57 s (1,008 k-points) and 73 s (1,920 k-points) on 16 vCPUs (Intel Xeon).", "r²SCAN single point (10 atoms, 405 k-points): 21 s on 16 vCPUs (Intel Xeon).", "Together these used 40 vCPU-minutes."]}}